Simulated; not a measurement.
{"material": "amorphous Ge₁₀Sb₈Te₈₂", "nominal_atomic_percent": {"Ge": 10.0, "Sb": 8.0, "Te": 82.0}, "how_its_cells_were_made": "A learned potential (a NEP) cooled 6 melts of about 100 atoms (starting temperature 1200 K) at 0.7 K/ps, under 0.3 GPa, and another, PET-MAD, annealed them. VASP, in r²SCAN+rVV10 without spin, then relaxed each glass's atoms and volume at 0 K. The melts were cooled under a load, which was chosen to bring six trial glasses near their measured densities. So fast a quench leaves more disorder than a real glass has, and the composition may really crystallise or unmix.", "cell": "Number 1 of 6. One cell's values scatter about the glass's.", "atoms_in_the_cell": {"Ge": 10, "Sb": 8, "Te": 82}, "structure": {"method": "A learned potential's quench, last relaxed in r²SCAN+rVV10 by our DFT code.", "cubic_cell_side_angstrom": 15.234, "positions_angstrom": {"Ge": [[12.2, 1.58, 5.73], [8.11, 9.62, 0.55], [14.83, 8.77, 7.25], [9.96, 4.33, 4.03], [9.29, 10.99, 12.92], [11.93, 10.9, 8.08], [5.96, 4.61, 11.25], [12.44, 6.39, 11.51], [0.95, 2.0, 12.57], [13.95, 2.39, 9.42]], "Sb": [[7.85, 4.7, 5.68], [10.89, 5.01, 8.43], [3.27, 0.86, 5.17], [13.77, 13.96, 7.32], [1.84, 11.18, 1.05], [4.94, 12.81, 3.72], [11.37, 11.5, 1.08], [14.93, 5.66, 1.86]], "Te": [[6.34, 6.33, 9.34], [0.55, 10.94, 8.34], [1.11, 6.79, 8.11], [9.61, 5.6, 1.74], [2.19, 6.53, 0.87], [10.45, 2.81, 14.62], [13.09, 3.89, 6.77], [4.46, 4.68, 7.91], [5.73, 1.15, 6.57], [8.71, 13.99, 4.5], [13.54, 0.31, 11.11], [3.26, 0.5, 1.72], [4.28, 8.67, 10.77], [10.59, 0.7, 10.62], [7.22, 1.05, 10.26], [3.76, 14.8, 14.38], [13.62, 11.6, 10.01], [6.15, 9.21, 13.87], [14.46, 0.45, 5.19], [12.7, 11.81, 5.76], [12.02, 13.78, 2.73], [1.64, 1.13, 8.67], [8.99, 3.09, 7.76], [7.67, 15.02, 1.97], [2.78, 8.67, 3.06], [4.67, 11.77, 1.08], [12.83, 6.42, 14.07], [11.96, 3.85, 10.85], [6.17, 6.05, 2.78], [6.75, 0.88, 14.51], [1.0, 12.84, 3.23], [7.52, 11.59, 3.79], [4.66, 13.34, 9.18], [4.4, 5.41, 13.23], [14.03, 9.87, 1.11], [1.35, 6.6, 12.11], [7.25, 10.19, 11.52], [0.57, 2.97, 2.22], [10.7, 1.86, 3.64], [0.39, 6.21, 4.58], [4.78, 2.51, 10.16], [3.16, 3.39, 1.21], [5.31, 8.92, 1.9], [6.67, 8.33, 5.46], [14.89, 8.92, 4.64], [3.26, 10.92, 4.95], [11.64, 7.59, 1.99], [3.59, 2.65, 13.36], [2.11, 14.09, 6.83], [9.6, 11.74, 8.74], [6.54, 10.04, 7.63], [2.06, 3.12, 6.34], [4.11, 4.66, 4.02], [12.96, 2.47, 0.43], [12.31, 8.31, 7.9], [3.41, 6.84, 6.14], [8.58, 12.28, 15.16], [1.26, 14.89, 11.16], [10.37, 9.05, 14.29], [6.53, 13.76, 11.21], [3.89, 9.31, 8.14], [10.14, 7.49, 10.78], [8.8, 6.35, 12.93], [10.47, 9.72, 3.29], [14.17, 10.67, 13.7], [10.03, 0.37, 13.38], [12.16, 5.61, 4.69], [10.88, 12.4, 11.41], [14.46, 14.15, 1.46], [6.35, 13.72, 6.97], [14.54, 7.71, 10.6], [11.14, 15.19, 7.46], [2.01, 8.84, 13.76], [0.95, 3.62, 10.38], [1.42, 13.03, 14.1], [6.57, 3.29, 0.63], [12.6, 13.0, 13.79], [14.34, 4.08, 13.83], [2.79, 10.79, 11.85], [6.75, 2.15, 3.19], [9.13, 7.18, 6.06], [8.28, 3.78, 12.06]]}}, "density": {"method": "The volume that VASP's r²SCAN+rVV10 gave after the learned potential's quench.", "known_error": "It was about 4% under the measured density in 32 chalcogenide glasses and films.", "g_per_cm3": 5.71}, "thermal_conductivity": {"method": "Calculated by the harmonic theory of Allen and Feldman, in r²SCAN+rVV10 without spin, by our plane-wave PAW DFT code. That relaxed the cell's atoms again at its volume, to 0.003 eV/Å, and found its force constants by perturbation theory, at 300 eV and Γ. They were interpolated to 4×4×4 wavevectors. The long-ranged forces of the Born charges are left out in this cell, where the filled and empty levels at that k-point, which may be a defect's, lie within 0.5 eV, and the levels there are smeared by 0.05 eV. A mode's diffusivity sums its couplings to the others by the heat flux, and we gave that sum's delta function a Gaussian's standard deviation of 0.25 meV, which is four spacings of the lower half of the modes. The modes have Bose–Einstein statistics, and the structure is frozen at every temperature. Anharmonicity, the long free paths of sound waves, any electrons' heat and a film's interfaces are left out.", "known_error": "It usually reads low, and it failed its check on changes. For about 35 chalcogenide glasses and films at room temperature, it gave a median of about 0.75 of the measured value, and 0.6 to 1.15 for eight in ten. Most bulk selenides read about 0.7, as did Ge₂Sb₂Te₅, the best-measured film, while one laboratory's films and two Te-rich glasses mostly read high. It followed the changes among bulk Ge–Ga–Se glasses, but among like tellurides it did worse than assuming none. Other temperatures are unchecked, and many such glasses soften or crystallise below 600 K.", "at_300_k_w_per_m_k": 0.135, "along_x_y_and_z_at_300_k_w_per_m_k": [0.132, 0.127, 0.147], "by_temperature_w_per_m_k": {"100 K": 0.129, "150 K": 0.133, "200 K": 0.134, "250 K": 0.135, "300 K": 0.135, "400 K": 0.136, "500 K": 0.136, "600 K": 0.136}}, "run_times": ["r²SCAN+rVV10 relaxation, perturbation theory and Allen–Feldman sums in our DFT code (100 atoms): 3,265 s on 16 vCPUs (AMD EPYC)."]}